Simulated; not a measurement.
{"formula": "Tb3CuSnS7", "space_group": "P6_3", "property": "elastic stiffness", "method": {"name": "r²SCAN, from the stresses under strains of about 1% with the atoms relaxed, at 0 K", "program": "our DFT code", "known_error": "In our tests of r²SCAN on semiconductors and insulators without moments, the bulk modulus was typically 6% from the measured one (167 crystals), and the shear modulus 4%, mostly too high (57)."}, "notes": ["The constants are the independent ones, in Voigt's notation, with x along a and y in the plane of a and b.", "The first three moduli are a polycrystal's, as Hill's means of Reuss's and Voigt's bounds, and they give the sound speeds and the Debye temperature. The hydrostatic bulk modulus is a single crystal's, in the limit of zero pressure. The minimum conductivity is Cahill's estimate of what vibrations alone would carry in the same solid fully disordered, at high temperature, and isn't the crystal's.", "An elastically stable crystal can still have unstable vibrations.", "With 4f held in the core, any softening from those electrons' order or their response to a strain is left out. In our tests on 19 such crystals of trivalent lanthanides, eight of them elements, the bulk modulus was typically 4% from the measured one.", "The values leave out spin–orbit coupling.", "The remaining notes are on the crystal's structure and ground state.", "Tb is calculated as trivalent, with its 4f electrons held in the core, so their moment and levels are left out. Its PAW file is pslibrary's, regenerated with an added f projector that was set by agreement with VASP.", "r²SCAN puts Cu's and Ag's filled d levels too high, so such a compound's gap is typically 0.6 to 1.1 eV too narrow, and can close.", "The ground state's values with spin–orbit coupling are our DFT code's without it, plus the changes that VASP finds in r²SCAN, since our DFT code can't add it with our PAW files that hold 4f electrons in the core."], "values": {"bulk_modulus_GPa": 64.8, "shear_modulus_GPa": 30.8, "young_modulus_GPa": 79.7, "poisson_ratio": 0.3, "elastically_stable": true, "elastic_constants_GPa": {"C11": 117, "C12": 41.2, "C13": 49.6, "C33": 77.0, "C44": 32.4}, "density_g_per_cm3": 5.69, "hydrostatic_bulk_modulus_GPa": 63.8, "bulk_modulus_bounds_GPa": [63.8, 65.8], "shear_modulus_bounds_GPa": [29.6, 31.9], "universal_anisotropy_index": 0.42, "bulk_over_shear_modulus": 2.11, "young_moduli_along_x_y_z_GPa": [84.0, 84.0, 45.9], "linear_compressibilities_along_x_y_z_per_TPa": [3.77, 3.77, 8.13], "longitudinal_sound_speed_km_per_s": 4.31, "transverse_sound_speed_km_per_s": 2.32, "mean_sound_speed_km_per_s": 2.59, "debye_temperature_K": 278, "minimum_lattice_thermal_conductivity_W_per_m_K": 0.65}, "measured": ["Measured: density 5.79 g/cm³ (hexagonal, X-ray density).", "Measured: density 5.79 g/cm³ (hexagonal, calculated from X-ray cell)."], "structure": {"cell": {"a": 9.756, "c": 6.251}, "sites": [["Tb", "6c", 0.1522, 0.3601, 0], ["Cu", "2a", 0, 0, 0.1122], ["Sn", "2b", "1/3", "2/3", 0.4342], ["S", "2b", "1/3", "2/3", 0.815], ["S", "6c", 0.0829, 0.5615, 0.2555], ["S", "6c", 0.1152, 0.2604, 0.5802]], "relaxed_in": "r²SCAN", "starting_structure": "a calculated one from the Materials Project"}, "ground_state": {"method": "r²SCAN", "program": "our DFT code", "energy_above_hull_meV_per_atom": 1, "magnetic_order_without_4f_moments": "none"}, "run_times": {"this_property": ["Our DFT code, r²SCAN relaxation in a fixed cell for the elastic constants, 5 runs (24 atoms, 45 k-points): from 22 s (3 steps) to 74 s (4 steps) on 16 vCPUs (AMD EPYC), summing to 3.8 min."]}}